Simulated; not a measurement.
{"formula": "NaNbO2F2", "space_group": "P2_1/c", "property": "phonon spectrum", "method": {"name": "harmonic phonons by finite displacements in r²SCAN", "program": "The DFT code for the forces and phonopy 4.13 for the interpolation, with our own scripts for the force constants and sums", "known_error": "In our tests of r²SCAN on insulators without moments, the highest optical frequency at Γ, without any longitudinal shift, was typically 1.3% from the measured one (91 crystals) and the entropy at 298 K 1.2% (62), with nine in ten within about 6 and 4%, but one soft polar mode was 30% too low."}, "notes": ["The force constants are from frozen waves at 8 distinct wavevectors, on a superlattice that is at least 10 Å across.", "The LO–TO splitting is from Born charges and ε∞ found by perturbation theory with r²SCAN.", "The sums over the modes are given whether or not the crystal survives to each temperature, and leave out anharmonicity and thermal expansion.", "An instability between the calculated wavevectors could be missed, as could a weak one to a uniform strain.", "The Debye temperature is that of a Debye spectrum with the same mean frequency, and can lie far from the usual one, which rests on the sound waves.", "Wavevectors q are in the reciprocal axes of the conventional cell.", "The remaining notes are on the crystal's structure and ground state.", "In a wide-gap oxide of Ti, V, Nb, Ta, Mo or W, the gap in r²SCAN is typically 0 to 15% below the measured edge of absorption, by our tests."], "caution": "Some of these results are doubtful; see the notes after them.", "values": {"has_imaginary_modes": false, "highest_frequency_cm-1": 940, "optical_frequencies_at_gamma_cm-1": [52, 70, 82, 88, 92, 94, 102, 106, 114, 133, 154, 154, 156, 160, 166, 171, 177, 181, 183, 186, 188, 192, 195, 205, 218, 218, 221, 224, 225, 230, 248, 252, 254, 259, 271, 272, 288, 288, 293, 295, 317, 318, 327, 337, 345, 356, 365, 365, 380, 411, 425, 428, 438, 446, 447, 457, 479, 481, 486, 514, 560, 574, 580, 641, 656, 723, 886, 916, 938], "frequencies_at_zone_boundary_cm-1": {"q = (1/2, 0, 0)": [19, 36, 60, 67, 74, 78, 85, 92, 102, 112, 113, 118, 135, 145, 145, 151, 156, 166, 169, 171, 177, 182, 186, 187, 188, 203, 210, 216, 220, 225, 227, 227, 237, 247, 259, 259, 262, 274, 275, 287, 289, 294, 297, 316, 328, 328, 330, 356, 358, 365, 370, 374, 415, 430, 433, 441, 455, 456, 458, 471, 487, 502, 560, 567, 575, 580, 656, 656, 721, 914, 930, 940], "q = (0, 0, 1/2)": [49, 49, 63, 63, 82, 82, 93, 93, 117, 117, 127, 127, 134, 134, 144, 144, 161, 161, 165, 165, 178, 178, 200, 200, 204, 204, 210, 210, 216, 216, 228, 228, 240, 240, 253, 253, 263, 263, 287, 287, 294, 294, 312, 312, 341, 341, 350, 350, 354, 354, 358, 358, 420, 420, 436, 436, 444, 444, 477, 477, 478, 478, 539, 539, 576, 576, 700, 700, 900, 900, 921, 921], "q = (1/2, 0, 1/2)": [52, 52, 63, 63, 89, 89, 104, 104, 117, 117, 125, 125, 138, 138, 144, 144, 153, 153, 156, 156, 173, 173, 196, 196, 210, 210, 214, 214, 216, 216, 225, 225, 242, 242, 252, 252, 271, 271, 282, 282, 295, 295, 316, 316, 322, 322, 351, 351, 355, 355, 363, 363, 419, 419, 437, 437, 454, 454, 468, 468, 501, 501, 535, 535, 576, 576, 696, 696, 878, 878, 931, 931], "q = (0, 1/2, 0)": [65, 65, 82, 82, 91, 91, 106, 106, 109, 109, 120, 120, 133, 133, 145, 145, 149, 149, 158, 158, 168, 168, 186, 186, 198, 198, 217, 217, 221, 221, 228, 228, 251, 251, 257, 257, 263, 263, 276, 276, 293, 293, 297, 297, 327, 327, 346, 346, 370, 370, 381, 381, 423, 423, 436, 436, 458, 458, 480, 480, 487, 487, 515, 515, 640, 640, 680, 680, 847, 847, 923, 923], "q = (1/2, 1/2, 0)": [66, 66, 69, 69, 89, 89, 104, 104, 105, 105, 128, 128, 132, 132, 137, 137, 150, 150, 166, 166, 172, 172, 182, 182, 209, 209, 217, 217, 221, 221, 223, 223, 253, 253, 258, 258, 270, 270, 282, 282, 290, 290, 297, 297, 323, 323, 337, 337, 374, 374, 376, 376, 422, 422, 433, 433, 451, 451, 459, 459, 489, 489, 537, 537, 641, 641, 681, 681, 837, 837, 923, 923], "q = (1/2, 1/2, 1/2)": [66, 66, 74, 74, 93, 93, 106, 106, 125, 125, 131, 131, 143, 143, 148, 148, 158, 158, 163, 163, 184, 184, 185, 185, 198, 198, 204, 204, 211, 211, 213, 213, 247, 247, 260, 260, 282, 282, 290, 290, 293, 293, 299, 299, 325, 325, 335, 335, 365, 365, 367, 367, 420, 420, 436, 436, 448, 448, 458, 458, 511, 511, 520, 520, 664, 664, 674, 674, 892, 892, 893, 893], "q = (0, 1/2, 1/2)": [76, 76, 78, 78, 99, 99, 106, 106, 123, 123, 131, 131, 138, 138, 144, 144, 159, 159, 163, 163, 176, 176, 178, 178, 199, 199, 200, 200, 215, 215, 220, 220, 242, 242, 251, 251, 282, 282, 284, 284, 299, 299, 303, 303, 324, 324, 343, 343, 361, 361, 372, 372, 422, 422, 436, 436, 470, 470, 472, 472, 493, 493, 504, 504, 662, 662, 676, 676, 895, 895, 896, 896]}, "dispersion_cm-1": {"(ζ, 0, 0)": {"ζ = 0": [0, 0, 0, 52, 70, 82, 88, 92, 102, 106, 110, 114, 138, 154, 154, 156, 166, 167, 171, 177, 183, 186, 187, 188, 195, 197, 205, 218, 218, 221, 224, 225, 230, 248, 252, 258, 259, 271, 272, 288, 289, 293, 298, 317, 327, 335, 337, 345, 356, 365, 373, 380, 411, 425, 438, 440, 446, 447, 459, 481, 486, 514, 560, 569, 574, 580, 656, 656, 723, 916, 931, 938], "ζ = 1/4*": [12, 22, 41, 60, 75, 81, 87, 93, 96, 109, 116, 117, 137, 147, 149, 154, 163, 164, 171, 172, 179, 184, 186, 189, 190, 201, 206, 217, 220, 224, 225, 228, 233, 245, 256, 261, 261, 269, 277, 288, 288, 293, 298, 316, 327, 333, 333, 351, 356, 366, 374, 376, 413, 428, 434, 440, 450, 451, 458, 480, 484, 509, 560, 568, 574, 580, 656, 656, 722, 915, 930, 939], "ζ = 1/2": [19, 36, 60, 67, 74, 78, 85, 92, 102, 112, 113, 118, 135, 145, 145, 151, 156, 166, 169, 171, 177, 182, 186, 187, 188, 203, 210, 216, 220, 225, 227, 227, 237, 247, 259, 259, 262, 274, 275, 287, 289, 294, 297, 316, 328, 328, 330, 356, 358, 365, 370, 374, 415, 430, 433, 441, 455, 456, 458, 471, 487, 502, 560, 567, 575, 580, 656, 656, 721, 914, 930, 940]}, "(0, ζ, 0)": {"ζ = 0": [0, 0, 0, 52, 70, 82, 88, 92, 94, 102, 113, 114, 133, 154, 154, 158, 160, 166, 171, 177, 181, 183, 186, 188, 192, 195, 205, 218, 218, 221, 224, 230, 234, 252, 253, 254, 265, 271, 272, 288, 293, 295, 296, 317, 318, 327, 337, 356, 365, 365, 380, 395, 411, 427, 428, 438, 447, 457, 468, 479, 481, 486, 518, 560, 574, 641, 656, 723, 822, 886, 917, 938], "ζ = 1/4*": [33, 43, 62, 69, 85, 89, 94, 97, 110, 111, 118, 122, 124, 136, 144, 145, 154, 155, 165, 171, 172, 177, 179, 193, 197, 205, 209, 214, 219, 223, 226, 236, 244, 246, 249, 258, 262, 268, 273, 279, 289, 294, 301, 320, 322, 324, 340, 353, 362, 372, 380, 388, 421, 426, 428, 437, 452, 458, 464, 474, 491, 496, 509, 539, 614, 641, 652, 714, 833, 870, 918, 933], "ζ = 1/2": [65, 65, 82, 82, 91, 91, 106, 106, 109, 109, 120, 120, 133, 133, 145, 145, 149, 149, 158, 158, 168, 168, 186, 186, 198, 198, 217, 217, 221, 221, 228, 228, 251, 251, 257, 257, 263, 263, 276, 276, 293, 293, 297, 297, 327, 327, 346, 346, 370, 370, 381, 381, 423, 423, 436, 436, 458, 458, 480, 480, 487, 487, 515, 515, 640, 640, 680, 680, 847, 847, 923, 923]}, "(0, 0, ζ)": {"ζ = 0": [0, 0, 0, 52, 70, 82, 88, 92, 101, 102, 106, 114, 138, 154, 154, 156, 166, 171, 172, 177, 181, 183, 186, 188, 195, 198, 205, 218, 218, 224, 225, 230, 236, 248, 252, 254, 259, 271, 281, 288, 289, 293, 317, 317, 327, 337, 341, 345, 356, 365, 365, 380, 411, 425, 435, 438, 446, 447, 469, 479, 481, 486, 514, 560, 574, 580, 656, 723, 871, 905, 916, 938], "ζ = 1/4*": [29, 33, 64, 64, 68, 82, 88, 89, 98, 114, 114, 116, 140, 141, 156, 157, 163, 167, 169, 173, 173, 184, 188, 192, 197, 199, 208, 214, 218, 219, 222, 231, 238, 246, 256, 256, 258, 265, 283, 289, 291, 298, 310, 316, 337, 339, 344, 345, 355, 359, 362, 371, 415, 424, 435, 437, 445, 446, 472, 479, 479, 484, 523, 555, 574, 579, 672, 717, 879, 910, 914, 934], "ζ = 1/2": [49, 49, 63, 63, 82, 82, 93, 93, 117, 117, 127, 127, 134, 134, 144, 144, 161, 161, 165, 165, 178, 178, 200, 200, 204, 204, 210, 210, 216, 216, 228, 228, 240, 240, 253, 253, 263, 263, 287, 287, 294, 294, 312, 312, 341, 341, 350, 350, 354, 354, 358, 358, 420, 420, 436, 436, 444, 444, 477, 477, 478, 478, 539, 539, 576, 576, 700, 700, 900, 900, 921, 921]}}, "density_of_states": {"bin_width_cm-1": 50, "percent_of_modes": [1, 8, 12, 13, 12, 12, 7, 6, 6, 7, 3, 1, 2, 2, 1, 0, 1, 2, 3]}, "mean_frequency_cm-1": 314, "mean_frequency_by_element_cm-1": {"Na": 182, "Nb": 263, "O": 434, "F": 286}, "debye_temperature_of_the_mean_frequency_K": 603, "widest_gap_cm-1": 16, "branch_groups": [{"branches": 52, "range_cm-1": [0, 395], "kinetic_energy_percent": {"F": 33, "O": 27, "Na": 23, "Nb": 18}}, {"branches": 20, "range_cm-1": [411, 940], "kinetic_energy_percent": {"O": 50, "F": 35, "Nb": 14}}], "zero_point_energy_meV_per_atom": 58.4, "vibrational_free_energy_meV_per_atom": {"50 K": 58, "100 K": 56, "200 K": 45, "298 K": 25, "600 K": -73, "1000 K": -259}, "vibrational_entropy_J_per_K_mol_atoms": {"50 K": 1.8, "100 K": 6.2, "200 K": 15.5, "298 K": 22.9, "600 K": 38.3, "1000 K": 50.5}, "isochoric_heat_capacity_J_per_K_mol_atoms": {"50 K": 3.7, "100 K": 9.6, "200 K": 16.8, "298 K": 20.1, "600 K": 23.4, "1000 K": 24.4}, "isochoric_specific_heat_at_298_K_J_per_g_K": 0.65, "mean_on_site_force_constant_N_per_m": {"Na": 51, "Nb": 571, "O": 236, "F": 117}, "rms_displacement_along_one_axis_at_298_K_Å": null, "rms_displacement_along_one_axis_at_0_K_Å": null, "rms_displacement_by_axis_at_298_K_Å": null}, "structure": {"cell": {"a": 7.939, "b": 5.383, "c": 7.599, "beta": 101.64}, "sites": [["Na", "4e", 0.1444, 0.2239, 0.3748], ["Nb", "4e", 0.3447, 0.7309, 0.1789], ["O", "4e", 0.3224, 0.648, 0.9435], ["O", "4e", 0.4549, 0.0671, 0.7906], ["F", "4e", 0.1198, 0.5576, 0.1886], ["F", "4e", 0.1903, 0.0267, 0.1176]], "relaxed_in": "r²SCAN", "starting_structure": "a calculated one from the Materials Project"}, "ground_state": {"method": "r²SCAN", "program": "dft", "energy_above_hull_meV_per_atom": 0, "magnetic_order": "none"}, "notes_on_the_results": {"notes": ["No mode is imaginary at the wavevectors that were calculated. Between them the interpolation dips to 12i cm⁻¹ in a few modes, which is probably its own error. Calculated directly at q = (1/8, 1/8, −1/8), where it gave 8i, the lowest mode is 20 cm⁻¹.", "The optical frequencies at Γ are without the shift of the longitudinal modes, which takes none above the highest.", "The zone's boundary is listed only where a wave doubles the cell. The softest mode there has 51% of its kinetic energy on Nb, 19% on F, 18% on O and 11% on Na, and moves the atoms mostly along b.", "The displacements are unsettled and may be far off, and the sums at 50 to 200 K are less sure than the rest, since they rest on the longest waves, which the interpolation makes too soft.", "The dispersion's lines are in the reciprocal axes of the conventional cell, and run from Γ up to the wave that doubles the primitive cell. A point with * is interpolated, which is least sure for the lowest branches, and can make a real mode imaginary. At ζ = 0 the longitudinal modes have their shift for that direction. Here the interpolation may well make the lowest modes too soft."]}, "run_times": {"this_property": ["r²SCAN single point (24 atoms, 64 k-points): 24 s on 4 vCPUs (AMD EPYC).", "r²SCAN single point, 199 runs: from 10 s (24 atoms, 64 k-points) to 2.4 min (192 atoms, 9 k-points) on 16 vCPUs (AMD EPYC), summing to 2.2 h.", "r²SCAN DFPT permittivity and Born charges with their ground state (24 atoms, 32 k-points, further k-points of its own for the field's response): 20 s on 16 vCPUs (AMD EPYC).", "phonopy, phonon spectrum and thermal properties from given force constants (24 atoms): 9 s on 4 vCPUs (AMD EPYC).", "phonopy, phonon density of states from given force constants (24 atoms): 5 s on 4 vCPUs (Intel Xeon).", "phonopy, phonon dispersion from given force constants (24 atoms): 1 s on 4 vCPUs (Intel Xeon).", "Together these used 36 vCPU-hours."]}}